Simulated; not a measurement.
{"formula": "C7H7ClN2O3", "space_group": "C2/c", "property": "band gap", "method": {"name": "HSE06, without phonons or spin–orbit coupling, but for the values that name the coupling", "program": "dft", "known_error": ""}, "notes": ["Coordinates of k are in the reciprocal axes of the conventional cell."], "values": {"band_gap_eV": 3.11, "gap_type": "indirect, but nearly direct", "valence_top_at": "Γ", "conduction_bottom_at": "zone-boundary point k = (0.5, 0.5, 0)", "least_direct_gap_eV": 3.13, "least_direct_gap_at": "zone-boundary point k = (0.5, 0.5, 0)", "band_gap_with_spin_orbit_eV": 3.1}, "structure": {"cell": {"a": 25.11, "b": 4.912, "c": 14.545, "beta": 110.14}, "sites": [["C", "8f", 0.0708, 0.0586, 0.062], ["C", "8f", 0.0736, 0.2709, 0.9056], ["C", "8f", 0.0914, 0.1309, 0.6374], ["C", "8f", 0.091, 0.064, 0.9847], ["C", "8f", 0.1329, 0.3176, 0.6369], ["C", "8f", 0.1323, 0.1301, 0.486], ["C", "8f", 0.154, 0.3213, 0.5605], ["H", "8f", 0.0194, 0.4504, 0.3487], ["H", "8f", 0.0391, 0.2063, 0.0637], ["H", "8f", 0.0747, 0.1308, 0.6968], ["H", "8f", 0.1494, 0.4632, 0.6957], ["H", "8f", 0.1857, 0.4666, 0.5562], ["H", "8f", 0.2434, 0.0314, 0.2345], ["H", "8f", 0.2441, 0.1992, 0.144], ["O", "8f", 0.0289, 0.4126, 0.9043], ["O", "8f", 0.1008, 0.3056, 0.8515], ["O", "8f", 0.2345, 0.211, 0.2034], ["N", "8f", 0.1517, 0.1509, 0.4087], ["N", "8f", 0.17, 0.2058, 0.3522], ["Cl", "4c", 0.25, 0.25, 0], ["Cl", "4e", 0, 0.1721, 0.25]], "relaxed_in": "r²SCAN+rVV10", "starting_structure": "a measured one from the Crystallography Open Database"}, "ground_state": {"method": "r²SCAN+rVV10", "program": "dft", "energy_above_hull_meV_per_atom": 307, "band_gap_eV": 2.12, "magnetic_order": "none"}, "notes_on_the_results": {"notes": ["The gap with spin–orbit coupling is HSE06's, less the 0.01 eV that the coupling takes from the gap in r²SCAN on this structure.", "The remaining notes are on the crystal's structure and ground state.", "Its volume ends 7% smaller than in the measured structure from which it began. The calculation leaves out thermal and zero-point expansion."]}, "run_times": {"this_property": ["HSE06 single point with band energies (80 atoms, 15 k-points, bands at 7 k-points): 77 s on 32 vCPUs (Intel Xeon).", "r²SCAN single point, 2 runs (80 atoms): 11 s (15 k-points) and 24 s (60 k-points) on 16 vCPUs (Intel Xeon).", "r²SCAN single point with band energies, 2 runs (80 atoms, 15 k-points): 37 s (bands at 53 k-points) and 43 s (bands at 59 k-points) on 16 vCPUs (Intel Xeon).", "r²SCAN+SOC single point with band energies (80 atoms, 15 k-points, with a search for the band edges over many further k-points): 95 s on 16 vCPUs (Intel Xeon).", "Together these used 97 vCPU-minutes.", "Of these, the runs added for a study of the band edges with spin–orbit coupling (methods run: r²SCAN, r²SCAN+SOC) used 56 vCPU-minutes.", "A calculation may also rest on runs that weren't added for it."]}}